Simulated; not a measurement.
{"formula": "C30H26Co3O16", "space_group": "P-1", "property": "relaxed structure and formation energy", "method": {"name": "r²SCAN+rVV10", "program": "dft", "known_error": "On molecular and organic crystals with hydrogen in our tests, none with a Hubbard U, it put 14 formation energies 0.1 eV per atom below their measured enthalpies, and made volumes 5% too small, on average. Its competing phases and elements may have used any of our builds. Put on one zero, their energies agreed within 0.13 meV per atom in nine of ten, but about one magnetic run in fifty ended in another state."}, "notes": ["The hull is built from a list of measured and predicted phases of these elements, in the same method. Most of those were relaxed by a learned potential and then loosely by DFT, which in a few left the potential's cell as it was.", "In our tests the cohesive energies of 22 transition metals missed by 0.4 eV per atom on average, and a compound carries its elements' errors in proportion.", "The formation energy leaves out zero-point energy, which matters with so much hydrogen.", "An organic compound can lie far above the hull and still keep, since its bonds change only over high barriers.", "The groups are judged by their atoms' distances, and leave out bonds to metals.", "A label such as Co1 counts that element's sites, in the structure's order.", "Our list of phases has no other structure of this formula, so none was compared.", "Without a U, the gap in r²SCAN+rVV10 of a compound with moments on an open d shell can be several times too narrow.", "r²SCAN+rVV10 can choose the wrong magnetic order, or give one to a crystal that really has none."], "caution": "Some of these results are doubtful; see the notes after them.", "structure": {"cell": {"a": 6.53, "b": 10.073, "c": 12.24, "alpha": 74.55, "beta": 75.76, "gamma": 86.04}, "sites": [["Co", "1a", 0, 0, 0], ["Co", "2i", 0.4833, 0.0905, 0.0814], ["H", "2i", 0.1144, 0.6275, 0.4929], ["H", "2i", 0.1055, 0.1267, 0.1756], ["H", "2i", 0.1131, 0.2973, 0.3394], ["H", "2i", 0.2003, 0.3669, 0.0553], ["H", "2i", 0.2022, 0.0201, 0.27], ["H", "2i", 0.2562, 0.8834, 0.1136], ["H", "2i", 0.3073, 0.5543, 0.1228], ["H", "2i", 0.2778, 0.2212, 0.92], ["H", "2i", 0.3225, 0.4283, 0.6669], ["H", "2i", 0.4322, 0.6095, 0.7428], ["H", "2i", 0.4298, 0.1567, 0.3628], ["H", "2i", 0.5088, 0.2744, 0.875], ["H", "2i", 0.5111, 0.0787, 0.5599], ["C", "2i", 0.0005, 0.5755, 0.2332], ["C", "2i", 0.0233, 0.3083, 0.5179], ["C", "2i", 0.0738, 0.6831, 0.2763], ["C", "2i", 0.0699, 0.2666, 0.6273], ["C", "2i", 0.0859, 0.4123, 0.1154], ["C", "2i", 0.1227, 0.6343, 0.8467], ["C", "2i", 0.1459, 0.5177, 0.1536], ["C", "2i", 0.1517, 0.2675, 0.4237], ["C", "2i", 0.1887, 0.7482, 0.8882], ["C", "2i", 0.2081, 0.4722, 0.7285], ["C", "2i", 0.2443, 0.1804, 0.6423], ["C", "2i", 0.2701, 0.5744, 0.77], ["C", "2i", 0.2759, 0.118, 0.7618], ["C", "2i", 0.3304, 0.1871, 0.4373], ["C", "2i", 0.3759, 0.1439, 0.5463], ["O", "2i", 0.046, 0.8329, 0.9189], ["O", "2i", 0.1285, 0.1413, 0.8453], ["O", "2i", 0.2198, 0.1114, 0.2179], ["O", "2i", 0.2593, 0.7219, 0.2444], ["O", "2i", 0.2841, 0.9618, 0.046], ["O", "2i", 0.3794, 0.7533, 0.8886], ["O", "2i", 0.3939, 0.2512, 0.9449], ["O", "2i", 0.4367, 0.0464, 0.774]], "relaxed_in": "r²SCAN+rVV10", "before_relaxation": {"source": "a measured one from the Crystallography Open Database", "space_group": "P-1", "cell": {"a": 6.623, "b": 10.272, "c": 12.356, "alpha": 76.09, "beta": 76.81, "gamma": 86.9}, "sites": [["Co", "1a", 0, 0, 0], ["Co", "2i", 0.4887, 0.092, 0.0818], ["H", "2i", 0.0733, 0.634, 0.4899], ["H", "2i", 0.12, 0.127, 0.19], ["H", "2i", 0.143, 0.3021, 0.3568], ["H", "2i", 0.1867, 0.3741, 0.0688], ["H", "2i", 0.219, 0.05, 0.257], ["H", "2i", 0.265, 0.912, 0.096], ["H", "2i", 0.2789, 0.5522, 0.1298], ["H", "2i", 0.298, 0.23, 0.93], ["H", "2i", 0.2979, 0.434, 0.6814], ["H", "2i", 0.3953, 0.6038, 0.7508], ["H", "2i", 0.4253, 0.1676, 0.383], ["H", "2i", 0.477, 0.271, 0.895], ["H", "2i", 0.4848, 0.088, 0.5637], ["C", "2i", 0.0019, 0.5774, 0.2316], ["C", "2i", 0.0385, 0.3096, 0.5216], ["C", "2i", 0.0726, 0.6865, 0.2749], ["C", "2i", 0.0735, 0.2639, 0.6306], ["C", "2i", 0.0885, 0.4137, 0.1179], ["C", "2i", 0.1145, 0.6341, 0.847], ["C", "2i", 0.144, 0.5192, 0.1556], ["C", "2i", 0.1688, 0.2721, 0.4296], ["C", "2i", 0.1787, 0.7495, 0.8876], ["C", "2i", 0.201, 0.4713, 0.7327], ["C", "2i", 0.2393, 0.177, 0.6479], ["C", "2i", 0.2585, 0.5741, 0.7731], ["C", "2i", 0.2674, 0.1139, 0.7663], ["C", "2i", 0.3359, 0.1907, 0.4454], ["C", "2i", 0.3714, 0.1432, 0.5536], ["O", "2i", 0.0398, 0.8321, 0.9166], ["O", "2i", 0.1232, 0.1363, 0.8473], ["O", "2i", 0.2344, 0.1145, 0.2161], ["O", "2i", 0.2519, 0.7263, 0.2446], ["O", "2i", 0.2871, 0.9648, 0.0429], ["O", "2i", 0.3655, 0.7566, 0.8877], ["O", "2i", 0.3953, 0.2493, 0.9499], ["O", "2i", 0.4246, 0.0451, 0.7775]]}}, "values": {"formation_energy_eV_per_atom": -0.486, "energy_above_hull_meV_per_atom": 168, "cohesive_energy_eV_per_atom": 5.19, "band_gap_eV": 1.17, "gap_is_direct": false, "least_direct_gap_eV": 1.18, "density_g_per_cm3": 1.81, "volume_Å3_per_atom": 10.03, "magnetic_order": "ferrimagnetic", "kind_of_order_is_decided_in_this_method": false, "net_moment_μB_per_formula_unit": 3.0, "covalent_groups_of_non_metals_per_formula_unit": {"C15H8O5": 2, "H2O": 4, "OH": 2}, "dimensions_of_bonding": 2, "is_polar": false, "nearest_neighbours_Å": {"H–O": 0.97, "H–C": 1.08, "C–O": 1.23, "C–C": 1.38, "Co–O": 2.02}, "neighbours": {"Co1 and Co2": "6 O at 2.02 to 2.16 Å [CoO₆ octahedron, angles 78 to 101°]", "H1, H3, H4, H7, H9, H10, H11 and H13": "1 C at 1.08 Å", "H2": "1 O at 0.99 Å, facing 1 O at 1.65 Å (O–H···O 168°)", "H5": "1 O at 0.97 Å", "H6, H8 and H12": "1 O at 0.97 to 0.98 Å, facing 1 O at 1.82 to 1.96 Å (O–H···O 162 to 169°)", "C1, C4, C6 and C11": "3 C at 1.39 to 1.50 Å", "C2, C5, C7, C8, C10, C12, C14 and C15": "1 H at 1.08 Å and 2 C at 1.38 to 1.40 Å (C–C–C 120 to 121°)", "C3": "1 O at 1.23 Å and 2 C at 1.48 and 1.50 Å", "C9 and C13": "2 O at 1.25 to 1.28 Å (125° apart) and 1 C at 1.49 to 1.50 Å", "O1, O2, O6 and O8": "1 C at 1.25 to 1.28 Å and 1 Co at 2.02 to 2.14 Å (C–O–Co 125 to 140°)", "O3 and O7": "2 H at 0.97 to 0.99 Å (105 to 108° apart) and 1 Co at 2.13 to 2.16 Å", "O4": "1 C at 1.23 Å", "O5": "1 H at 0.97 Å and 3 Co (1 at 2.04, 1 at 2.05 and 1 at 2.09 Å)"}, "shortest_distances_of_other_pairs_Å": {"Co–Co": 3.0}, "lowest_mixture_of_other_formulas": [{"formula": "H2O", "space_group": "R-3", "share_of_atoms": 0.52, "formation_energy_eV_per_atom": -1.067, "structure_is_from": "the Materials Project"}, {"formula": "C", "share_of_atoms": 0.4}, {"formula": "Co3O4", "space_group": "Fd-3m", "share_of_atoms": 0.07, "formation_energy_eV_per_atom": -1.409, "structure_is_from": "the Materials Project"}, {"formula": "Co", "share_of_atoms": 0.01}], "energy_above_that_mixture_meV_per_atom": 168}, "measured": ["Measured at an unlisted temperature: a = 6.623 Å, b = 10.272 Å, c = 12.356 Å, α = 76.09°, β = 76.81° and γ = 86.90° (Hu et al., Dalton Transactions, 2009; COD 7000712). The relaxed volume is 5.3% smaller. In the measured cell, the relaxed fractional coordinates put every atom but H within 0.17 Å of its measured place, and every H within 0.34 Å. A measured place of H is often rough, above all where it was found with X-rays, which hardly see H and put it too near the atom that it is bonded to."], "notes_on_the_results": {"notes": ["DFT reaches this structure both by itself and after a learned potential has taken the relaxation's first steps. No distortion of lower symmetry was looked for, except any that an order of spins or orbitals brings, so the crystal may be unstable against one.", "Its volume ends 5% smaller than in the measured structure from which it began. The calculation leaves out thermal and zero-point expansion.", "Through its 6 O, Co1 shares corners with 4 Co (Co–O–Co 113 to 131°). Through its 6 O, Co2 shares an edge with 1 Co, and corners with 2 Co (Co–O–Co 113 to 131°). That count leaves out C.", "The strongest bonds, judged by their lengths, form layers, and the shortest contact between those is H–H at 2.35 Å. Between atoms other than H it is C–O at 3.23 Å.", "The formation energy is relative to ferromagnetic fcc Co (lower in r²SCAN+rVV10 than its usual form), H₂ molecules, graphite and O₂ molecules.", "The magnetic order is undecided, since the lowest states are too close to rank with confidence.", "The band gap is indirect, from the zone-boundary point k = (0.5, 0.5, 0) to the zone-boundary point k = (0.5, 0, 0.5). Both edges of the gap belong to the minority spin. The least direct gap within one spin lies at the zone-boundary point k = (0.5, 0, 0.5). Here k is in the reciprocal axes of the conventional cell."]}, "run_times": {"relaxation_and_ground_state": ["The learned potential PET-OMat, first guess at the structure, which DFT may not use (75 atoms): 45 s on 4 vCPUs (AMD EPYC).", "r²SCAN+rVV10 single point, 24 runs: from 11 s (75 atoms, 16 k-points, light settings) to 45 s (150 atoms, 8 k-points, spin-polarised, light settings) on 16 vCPUs (AMD EPYC), summing to 12 min.", "r²SCAN+rVV10 relaxation, 9 runs (spin-polarised): from 43 s (75 atoms, 16 k-points, 2 steps) to 2.4 min (150 atoms, 30 k-points, 2 steps) on 16 vCPUs (AMD EPYC), summing to 15 min.", "r²SCAN+rVV10 single point with band energies, 2 runs (75 atoms, 60 k-points, spin-polarised): 2.0 min (bands at 45 k-points) and 2.8 min (bands at 68 k-points) on 16 vCPUs (AMD EPYC).", "Together these used 8.7 vCPU-hours."]}}